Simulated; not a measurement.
{"formula": "VPt3", "space_group": "I4/mmm", "property": "a structure, formation energy and energy above competing phases from up to four learned potentials", "method": {"name": "a look by learned potentials, starting from the crystal as relaxed in r²SCAN", "program": "UPET 0.3.1; MACE 0.3.16; ASE 3.30", "run_in": "the learned potential PET-OMATPES", "as_run": ["Learned potentials relaxed the crystal again, with its symmetry kept, so the structure and all values here come from their relaxations and not from DFT's. They give no moments and no gap. This is PET-OMATPES's structure."], "in_general": "Up to four learned potentials, and not DFT, relax the crystal, its elements and its likeliest competing phases: PET-MAD 1.6 and PET-OMATPES, which learned r²SCAN, and PET-OMat and MACE-MPA-0, which learned PBE. The first that suits it gives the values. None has dispersion or tells magnetic orders apart. For nine in ten dense, nonmagnetic crystals, volume was within 1% of r²SCAN's, and energy above competing phases within 25 meV per atom. ASE relaxes each structure, and our own scripts compare their energies. A gas is taken as a solid, with a fixed correction to r²SCAN's gas in the potentials that learned that functional."}, "notes": ["potential | learned from | space group | volume (Å³ per atom) | formation energy (eV per atom) | height above the lowest mixture (meV per atom) | height above the formula's lowest other listed structure (meV per atom)", "Fixed settings of the potentials' relaxations of a crystal and its competing phases, unless a run says otherwise: BFGS moves the atoms and the cell together, in steps of up to 0.15 Å, until the forces are under 0.003 eV/Å or ten energies in a row lie within 0.04 meV per atom. It stops after 300 steps, or fewer in a cell of over 20 atoms, and has then settled only if its energy moved by under 2 meV per atom in the last fifth of those steps."], "structure": {"cell": {"a": 3.861, "c": 7.91}, "sites": [["V", "2a", 0, 0, 0], ["Pt", "2b", 0, 0, 0.5], ["Pt", "4d", 0, 0.5, 0.25]], "relaxed_in": "r²SCAN", "starting_structure": "a measured one from the Crystallography Open Database"}, "values": {"volume_in_a_learned_potential_at_its_own_relaxed_structure_in_Å³_per_atom": 14.76, "formation_energy_in_a_learned_potential_at_its_own_relaxed_structures_in_eV_per_atom": -0.517, "energy_above_competing_phases_in_a_learned_potential_at_its_own_relaxed_structures_in_meV_per_atom": 7}, "notes_on_the_results": {"notes": ["Learned potentials relaxed the crystal again, with its symmetry kept, so the structure and all values here come from their relaxations and not from DFT's. They give no moments and no gap. This is PET-OMATPES's structure.", "Relaxed VPt₃: space group I4/mmm, 4 atoms in the primitive cell, 14.76 Å³ per atom, 17.90 g/cm³", "{\"group\": \"I4/mmm\", \"cell\": {\"a\": 3.868, \"c\": 7.89}, \"sites\": [[\"V\", \"2a\", 0, 0, 0], [\"Pt\", \"2b\", 0, 0, 0.5], [\"Pt\", \"4d\", 0, 0.5, 0.25]]}", "Neighbours: V has 12 Pt (4 at 2.74 and 8 at 2.76 Å) [cuboctahedron]. Pt1 has 4 V at 2.74 Å and 8 Pt at 2.76 Å [cuboctahedron]. Pt2 has 8 Pt (4 at 2.74 and 4 at 2.76 Å) and 4 V at 2.76 Å [cuboctahedron]. The shortest V–V distance is 3.87 Å.", "PET-OMATPES | r²SCAN | I4/mmm | 14.76 | −0.517 | −19 | 7", "PET-OMat | PBE | I4/mmm | 14.93 | −0.464 | −6 | 4", "MACE-MPA-0 | PBE | I4/mmm | 14.97 | −0.456 | −7 | 4", "Each potential's energies are on its own scale. It relaxed the elements too, and the listed phases that were likeliest to compete: 5 compounds of other formulas and 3 other structures of this formula. In PET-OMATPES the energy above these competing phases is 7 meV per atom, which is the height above the lowest other listed structure.", "PET-MAD is left out, since it learned from calculations without spin. Given the above, the following numbers count as no result, and can be far off. PET-MAD gave a volume of 14.64 Å³ per atom, a formation energy of −0.478 eV per atom, a height of 12 meV per atom above the lowest mixture and a height of 9 meV per atom above the formula's lowest other listed structure.", "In each potential, the lowest mixture is 50% VPt₂ (from the Materials Project, space group Immm) and 50% VPt₅ (from Alexandria, space group Cmmm), by atoms. In PET-OMATPES, the formula's lowest other listed structure is VPt₃ (from the Materials Project, space group Pm-3m). In PET-OMat and PET-MAD, it is VPt₃ (structure by analogy, space group Pmmn). In MACE-MPA-0, it is VPt₃ (structure by analogy, space group P2_1/m).", "Relaxing the crystal took 6 steps in PET-OMATPES (from PET-OMat's result), 7 steps in PET-OMat and 6 steps in MACE-MPA-0."]}, "run_times": {"this_calculation": ["The learned potentials MACE-MPA-0, PET-MAD, PET-OMat and PET-OMATPES, relaxation in each, 13 runs: from 14 s (4 atoms) to 37 s (16 atoms) on 4 vCPUs, summing to 5.2 min."]}}